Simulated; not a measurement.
{"formula": "Ba2MnZrS5", "space_group": "Cmc2_1", "property": "Bader charges", "method": {"name": "r²SCAN+rVV10, with Bader's analysis of the density", "program": "our DFT code", "known_error": "In our tests on over 100 crystals, our DFT code's and VASP's mean charges of an element differed by 0.01 e in the median, and by about 0.3 e at most, in perchlorates, where our DFT code's match a calculation with all the electrons."}, "notes": ["Sites are numbered by element in the order of the structure's list, and are given only where an element's atoms differ by 0.05 e or more.", "A Bader charge is not an oxidation state: in a salt it's usually smaller, and in an alloy it also counts how the atoms share the space.", "Our own script averages the atoms' charges, and gives any maximum of the density on a bond between two like atoms of a non-metal or metalloid to those atoms.", "The remaining notes are on the crystal's structure and ground state.", "Without a U, the gap in r²SCAN+rVV10 of a compound with moments on an open d shell can be several times too narrow.", "r²SCAN+rVV10 can choose the wrong magnetic order, or give one to a crystal that really has none."], "values": {"mean_charges_e": {"Ba": 1.48, "Mn": 1.17, "Zr": 2.2, "S": -1.27}, "charges_of_unlike_sites_e": {"S1": -1.23, "S2": -1.25, "S3": -1.28, "S4": -1.27, "S5": -1.3}, "mean_basin_volumes_Å3": {"Ba": 25.6, "Mn": 13.5, "Zr": 12.9, "S": 29.5}}, "structure": {"cell": {"a": 4.003, "b": 17.737, "c": 12.677}, "sites": [["Ba", "4a", 0, 0.1101, 0], ["Ba", "4a", 0, 0.1279, 0.3745], ["Mn", "4a", 0, 0.4409, 0.2395], ["Zr", "4a", 0, 0.2081, 0.6681], ["S", "4a", 0, 0.0614, 0.6382], ["S", "4a", 0, 0.2867, 0.0357], ["S", "4a", 0, 0.3079, 0.3062], ["S", "4a", 0, 0.3472, 0.6835], ["S", "4a", 0, 0.5004, 0.4025]], "relaxed_in": "r²SCAN+rVV10", "starting_structure": "a calculated one from the Alexandria database"}, "ground_state": {"method": "r²SCAN+rVV10", "program": "our DFT code", "energy_above_hull_meV_per_atom": 30, "magnetic_order": "antiferromagnetic"}, "run_times": {"this_property": ["Our DFT code, r²SCAN+rVV10 single point with Bader charges (36 atoms, 48 k-points, spin-polarised): 1.7 min on 16 vCPUs (AMD EPYC)."]}}